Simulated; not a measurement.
{"reaction": "Zr(MeCp)Et3 → Zr(MeCp)Et2 + Et", "what": "Loss of Et from triethyl(methylcyclopentadienyl)zirconium as a radical, in the gas", "ligands": {"MeCp": "methylcyclopentadienyl", "Et": "ethyl"}, "about": "Each species is calculated as one uncharged molecule in vacuum, in its lowest form found, whatever its form in a real solid, liquid or vapour. Molecules are chosen to fill series, and some have never been made.", "series": ["Loss of Et from M(MeCp)Et3 as a radical, in the gas", "Loss of X from Zr(MeCp)X3 as a radical, in the gas", "Loss of Et from ZrEt3Z as a radical, in the gas"], "method": {"program": "The DFT code, in Gaussian basis sets, with all electrons and scalar relativity (X2C).", "structures": "Shapes, conformers and spins were searched with the learned potential OrbMol-v2. The lowest few of each spin were then relaxed in PBE0-D3(BJ), which also gave the harmonic vibrations. That used x2c-TZVPPall on C and H, and the energies' basis on other atoms.", "energies": "Single points on those structures, each with a search for lower electronic states, in x2c-TZVPPall (quadruple zeta from K on) with added diffuse functions, and with no counterpoise correction. Open shells are unrestricted, and so is a singlet where that lowers it. Each species has the spin that is lowest in ωB97M-V, which is the main method. ωB97M(2) is a double hybrid. Its second-order term can fail badly for a partly filled d shell, above all in the first row.", "CCSD(T)": "On restricted Hartree–Fock orbitals, in x2c-TZVPPall, plus MP2's change on going to x2c-QZVPPall with added diffuse functions. Hf to Hg instead have cc-pwCVTZ-PP and cc-pwCVQZ-PP, with core potentials. The valence is correlated, with any shells just under it, and the rest is frozen. It isn't extrapolated to a complete basis.", "thermal_terms": "An ideal gas at 1 bar, of rigid rotors with PBE0-D3(BJ)'s unscaled harmonic vibrations. The entropy of modes under about 100 cm⁻¹ is damped by Grimme's formula. Only one conformer counts, so entropies and free energies of floppy molecules are rough. All the methods share these terms, and the spin–orbit shift.", "charges_and_bond_orders": "Intrinsic charges and spin populations come from the DFT code's own form of intrinsic atomic orbitals, and bond orders are Wiberg–Mayer indices in similar orbitals.", "spin_orbit_coupling": "Its shift is that of self-consistent two-component PBE0, in a triple-zeta basis with spin–orbit core potentials on heavy atoms. A light degenerate radical has its first-order lowering instead, and a free F, Cl or Br atom has its hydride's shift plus that lowering (an atom's from the DFT code's built-in PBE atom)."}, "check_against_measurements": "This reaction counts as unchecked, as the check had too few cases like it. On 30 measured transition metals' bond enthalpies (nearly all to F, Cl or methyl, and none of them to Zr or Hf), ωB97M-V is off by a mean of 18 kJ/mol (4.8%), and passes the marks that were set beforehand.", "check_of_the_search": "Of 139 random reactions that were searched again, with 2.5 times the effort and other random starts, 0 of 263 species and 2 of 32 saddles came out over 4 kJ/mol lower. The largest fall in a barrier was 41 kJ/mol (13%). The reaction enthalpies moved by a mean of 0.1 kJ/mol (0.04%). That leaves out 1 whose repeat hadn't ended.", "products_less_reactants": {"enthalpy_at_298_K_kJ_per_mol": {"ωB97M-V": 262.6, "PBE0-D3(BJ)": 248.6, "r²SCAN-D4": 234.5, "ωB97M(2)": 264.2, "CCSD(T)": 264.1}, "agreement": "The 5 values agree on its sign. They span 30 kJ/mol, or 11% of ωB97M-V's.", "its_parts_kJ_per_mol": {"ωB97M-V electronic energy": 275.2, "spin–orbit shift": 0.0, "PBE0-D3(BJ) zero-point energy": -13.3, "heating to 298 K": 0.7}, "PBE0-D3(BJ)_entropy_at_298_K_J_per_mol_K": 183, "ωB97M-V_Gibbs_energy_at_1_bar_kJ_per_mol": {"298 K": 208, "500 K": 169, "700 K": 130}, "D3(BJ)_dispersion's_part_of_PBE0's_value_kJ_per_mol": 19.5}, "the_broken_bond_in_PBE0-D3(BJ)": {"ligand": "Et", "distances_Å": {"Zr–C": 2.26}, "bond_order": 0.81, "relaxed_force_constant_N_per_m": 152, "ligand's_intrinsic_charge_e": -0.39, "ligand's_Bader_charge_e": -0.56, "electronic_energy_to_part_the_unrelaxed_fragments_kJ_per_mol": 326, "their_relaxation_afterwards_kJ_per_mol": {"the rest": -25, "the ligand": -38}}, "ceilings_on_the_rate": {"method": "A rough ceiling, as no path was searched: the equilibrium constant, times the rate at which the two products would rejoin if every collision of hard spheres 5 Å across did so, and at most kT/h. A barrier to rejoining, a change of spin or the need to line up makes the real rate lower, perhaps by powers of ten. It's the forward rate alone, in the high-pressure limit, so a small molecule at a reactor's pressure can be far slower, and a surface far faster. The rates aren't checked against measurements, and an error of 10 kJ/mol changes one 8-fold at 300 °C. The methods share their entropies, whose error can be tenfold too, and isn't in the spread.", "200 °C": {"log10_of_the_rate_per_s": {"ωB97M-V": -9.4, "PBE0-D3(BJ)": -7.8, "r²SCAN-D4": -6.3, "ωB97M(2)": -9.5, "CCSD(T)": -9.5}, "spread_across_methods_in_powers_of_ten": 3.3, "in_ωB97M-V": {"set_by": "the products' parting", "ΔH_kJ_per_mol": 261, "log10_of_the_prefactor_of_exp(−ΔH/RT)_per_s": 19.5}}, "300 °C": {"log10_of_the_rate_per_s": {"ωB97M-V": -4.3, "PBE0-D3(BJ)": -3.0, "r²SCAN-D4": -1.7, "ωB97M(2)": -4.4, "CCSD(T)": -4.4}, "spread_across_methods_in_powers_of_ten": 2.7, "in_ωB97M-V": {"set_by": "the products' parting", "ΔH_kJ_per_mol": 260, "log10_of_the_prefactor_of_exp(−ΔH/RT)_per_s": 19.5}}, "400 °C": {"log10_of_the_rate_per_s": {"ωB97M-V": -0.7, "PBE0-D3(BJ)": 0.4, "r²SCAN-D4": 1.5, "ωB97M(2)": -0.8, "CCSD(T)": -0.8}, "spread_across_methods_in_powers_of_ten": 2.3, "in_ωB97M-V": {"set_by": "the products' parting", "ΔH_kJ_per_mol": 259, "log10_of_the_prefactor_of_exp(−ΔH/RT)_per_s": 19.4}}}, "species": [{"species": "Zr(MeCp)Et3", "name": "triethyl(methylcyclopentadienyl)zirconium", "formula": "C12H22Zr", "spin": "singlet", "starts_relaxed": {"by the learned potential": 32, "by DFT, until clearly higher": 2}, "in_PBE0-D3(BJ)": {"bonds_to_the_centre": [{"ligand": "MeCp", "count": 1, "binds": "by 5 of its 5 possible donor atoms", "distances_Å": {"Zr–C": [2.499, 2.499, 2.504, 2.504, 2.518]}, "sum_of_those_bonds'_orders": 1.24, "ligand's_intrinsic_charge_e": -0.26}, {"ligand": "Et", "count": 2, "distances_Å": {"Zr–C": 2.258}, "bond_order": 0.81, "relaxed_force_constant_N_per_m": 152, "ligand's_intrinsic_charge_e": -0.38}, {"ligand": "Et", "count": 1, "distances_Å": {"Zr–C": 2.222}, "bond_order": 0.82, "relaxed_force_constant_N_per_m": 185, "ligand's_intrinsic_charge_e": -0.3}], "angles_degrees": {"C–Zr–C": [108, 109, 110], "C–Zr–MeCp": [109, 113]}, "centre's_charge_e": {"intrinsic": 1.32, "Bader": 2.11}, "dipole_moment_D": 0.24, "highest_filled_level_eV": -6.37, "orbital_gap_eV": 5.73, "zero_point_energy_kJ_per_mol": 792.8, "entropy_at_298_K_J_per_mol_K": 573, "strongest_harmonic_infrared_bands_[cm⁻¹,km/mol]": [[450, 75], [814, 103], [3013, 121], [3071, 92], [3088, 112]], "atoms_Å": "Zr 0.000 0.000 0.000; C -1.264 0.391 -2.126; C -1.933 -0.665 -1.469; C -2.044 -2.074 -1.945; C -2.484 -0.137 -0.282; C -2.161 1.236 -0.210; C -1.406 1.562 -1.351; H -0.726 0.306 -3.058; H -2.938 -2.206 -2.560; H -1.183 -2.359 -2.551; H -2.116 -2.772 -1.109; H -3.049 -0.696 0.449; H -2.422 1.910 0.592; H -0.988 2.531 -1.579; C -0.968 -0.955 2.871; C -0.463 -1.561 1.564; H -1.052 -1.688 3.681; H -0.310 -0.161 3.241; H -1.957 -0.505 2.747; H 0.507 -2.056 1.735; H -1.142 -2.349 1.224; C 2.384 0.294 -2.073; C 1.517 -0.807 -1.468; H 3.202 -0.093 -2.690; H 1.796 0.961 -2.712; H 2.847 0.925 -1.308; H 2.144 -1.484 -0.864; H 1.089 -1.430 -2.259; C 1.997 0.905 1.559; C 0.871 1.773 1.015; H 1.993 -0.146 1.166; H 1.953 0.773 2.640; H 2.995 1.257 1.293; H 0.281 2.245 1.801; H 1.229 2.547 0.334"}}, {"species": "Zr(MeCp)Et2", "name": "diethyl(methylcyclopentadienyl)zirconium", "formula": "C10H17Zr", "spin": "doublet", "⟨S²⟩_in_ωB97M-V": 0.752, "starts_relaxed": {"by the learned potential": 36, "by DFT, until clearly higher": 5}, "in_PBE0-D3(BJ)": {"bonds_to_the_centre": [{"ligand": "MeCp", "count": 1, "binds": "by 5 of its 5 possible donor atoms", "distances_Å": {"Zr–C": [2.458, 2.471, 2.48, 2.506, 2.538]}, "sum_of_those_bonds'_orders": 1.31, "ligand's_intrinsic_charge_e": -0.32}, {"ligand": "Et", "count": 2, "distances_Å": {"Zr–C": 2.243}, "bond_order": 0.77, "relaxed_force_constant_N_per_m": 160, "ligand's_intrinsic_charge_e": -0.34}], "angles_degrees": {"C–Zr–C": [115], "C–Zr–MeCp": [113, 117]}, "centre's_charge_e": {"intrinsic": 0.96, "Bader": 1.7}, "centre's_intrinsic_spin_population": 0.94, "dipole_moment_D": 1.07, "highest_filled_level_eV": -3.88, "orbital_gap_eV": 3.07, "zero_point_energy_kJ_per_mol": 623.7, "entropy_at_298_K_J_per_mol_K": 500, "strongest_harmonic_infrared_bands_[cm⁻¹,km/mol]": [[779, 45], [2413, 42], [2664, 73], [3045, 37], [3069, 47]], "atoms_Å": "Zr 0.000 0.000 0.000; C 2.437 0.353 -0.468; C 1.851 0.133 -1.732; C 2.195 -0.951 -2.694; C 0.944 1.195 -1.957; C 1.000 2.076 -0.853; C 1.922 1.552 0.083; H 3.162 -0.296 0.003; H 2.968 -0.611 -3.390; H 1.328 -1.253 -3.282; H 2.579 -1.834 -2.182; H 0.331 1.319 -2.838; H 0.420 2.979 -0.738; H 2.214 2.000 1.019; C 0.576 -2.356 0.926; C -0.028 -2.198 -0.445; H -0.010 -2.944 1.634; H 0.707 -1.361 1.497; H 1.595 -2.740 0.912; H 0.559 -2.648 -1.239; H -1.057 -2.564 -0.499; C -2.399 -0.039 1.056; C -2.009 0.973 -0.003; H -2.858 0.390 1.948; H -1.521 -0.597 1.507; H -3.043 -0.834 0.678; H -2.607 0.899 -0.910; H -2.030 1.999 0.366"}}, {"species": "Et", "name": "ethyl radical", "formula": "C2H5", "smiles": "[CH2]C", "spin": "doublet", "⟨S²⟩_in_ωB97M-V": 0.753}], "run_times": ["search over shapes, conformers and spins, with the learned potential OrbMol-v2, 3 runs (7 to 35 atoms): 14 to 334 s each on 4 vCPUs (AMD EPYC, Intel Xeon).", "PBE0-D3(BJ) relaxations and vibrations, in the DFT code, 2 runs (28 to 35 atoms): 611 to 1,298 s each on 16 vCPUs (AMD EPYC).", "single points in four functionals, with PBE0's charges and bond orders, in the DFT code, 2 runs (28 to 35 atoms): 225 to 347 s each on 16 vCPUs (AMD EPYC).", "PBE0-D3(BJ) relaxations and vibrations, in the DFT code (7 atoms): 20 s on 4 vCPUs (AMD EPYC).", "single points in four functionals, with PBE0's charges and bond orders, in the DFT code (7 atoms): 19 s on 4 vCPUs (AMD EPYC).", "PBE0 single points without and with spin–orbit coupling, in the DFT code (35 atoms): 34 s on 16 vCPUs (AMD EPYC).", "CCSD(T) in a triple-zeta basis, and MP2 in a quadruple-zeta one, in the DFT code, 2 runs (28 to 35 atoms): 74 to 121 s each on one H200.", "PBE0 single points without and with spin–orbit coupling, in the DFT code (28 atoms): 280 s on 8 vCPUs (AMD EPYC).", "PBE0 single points without and with spin–orbit coupling, in the DFT code (7 atoms): 6 s on 4 vCPUs (AMD EPYC).", "CCSD(T) in a triple-zeta basis, and MP2 in a quadruple-zeta one, in the DFT code (7 atoms): 9 s on 4 vCPUs (AMD EPYC).", "PBE0-D3(BJ) single points of the two unrelaxed fragments, in the DFT code (28 atoms): 44 s on 8 vCPUs (AMD EPYC)."]}